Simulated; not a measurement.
{"film": "amorphous In–Ga oxide (In:Ga = 3:1)", "defect": "an oxygen vacancy", "method": "Plane-wave PAW DFT in VASP 6.6.1, with the potentials In_d, Ga_d_GW, Zn, O and H, at 450 eV, in a periodic amorphous cell of about 72 metal atoms, made self-consistent at the one k-point (¼, ¼, ¼). Each run begins with a rough one in PBEsol, which in a charged cell gives a BRMIX warning, as it starts from neutral atoms. Every run is a single point at a structure that r²SCAN relaxed in our DFT code, in a cell that a learned potential had quenched. A defect's structure is a minimum from a search about one site. It needn't be the lowest there, nor its charge the stable one. The cell has one defect for about 100 O, and a uniform background cancels any charge. Its O are matched to the perfect film's by the least movement, which also names any vacant site, and a distance from the defect is from the nearest of that site and its H. r²SCAN and LAK are meta-GGAs, and HSE06 is a screened hybrid. A quadrupole coupling, as NMR sees it, is C_Q = eQV_zz/h, where V_zz is the largest principal value in size of the electric field gradient at the nucleus, with the atoms at rest and no spin. η is that tensor's asymmetry, from 0 to 1, and near 1 the sign of C_Q means little. Q is 2.85783 for ²H, −25.58 for ¹⁷O, 772 for ¹¹⁵In, 107 for ⁷¹Ga and 122 for ⁶⁷Zn, in mb (Pyykkö, Mol. Phys. 116, 1328, 2018), the last good to 8%. The cores are frozen, so their polarisation is left out. The atoms described are any H, any hydroxyl's O, the nearest metal to any H on metal and, where electrons are trapped, the nearby metal or pair of metals whose spheres gain most s electrons in r²SCAN. Beside an H, those must also match the metals that hold the electrons in our DFT code. If that leaves no O or no metal, the most changed one is added, which is that within 4 Å whose 1s level the defect moves most, up or down. In, Ga and Zn count as bonded to O within 2.65, 2.35 and 2.5 Å, and to H within 2.45, 2.2 and 2.25, and H to O within 1.3.", "film's_making": "The film is modelled by 8 cubic, periodic and stoichiometric cells of 180 atoms, with no surface and no hydrogen of their own. A learned potential cooled each from a melt, at 10 K/ps from 1,900 to 700 K, at no pressure. r²SCAN relaxed the cells to zero pressure, though a cube keeps a shear stress of about 1 GPa, and aged them: it put a vacancy (neutral, and +2) or a proton at each O, or a hydride beside each metal atom, relaxed, undid that and relaxed again, and kept any form that was over 0.04 eV lower with no O–O or metal–metal bond. A wider search can still find lower ones. A sputtered or ALD film isn't made so, and its structure may differ.", "known_errors": "Against PySCF's r²SCAN with all electrons in 11 small molecules, the gradients at In, Ga and Zn were on average 10 to 12% too small with the usual potentials, and 2 to 4% with semicore ones, which free the next s and p shells. With either they were about 4% too small at O, and 3% too large at H. In four cells of amorphous InGaZnO₄, semicore potentials raised In's by 10%, Ga's by 9% and Zn's by 4%. No value here is corrected for that. In five defects' cells with the usual potentials, a cutoff of 600 eV or four k-points moved an element's in r²SCAN by under 1% on average. No larger cell was tried, and no second code has repeated a film.", "lab_check": "Against seven measured couplings of Zn, Ga and O in crystalline oxides and hydroxides, r²SCAN's median miss was 20%, which misses our bar of 15%, LAK's 20% and HSE06's 18%. r²SCAN's were 20 to 26% too small at three Ga, 43% at the one Zn, and up to 17% too large at three O. With semicore potentials, which we tried afterwards, its median miss was 18%. We found none at In or H, or in a film.", "series": "Quadrupole couplings: oxygen vacancies in amorphous In–Ga oxide (In:Ga = 3:1)", "cell": {"name": "cell 2, site 76", "atoms_with_no_defect": "In54 Ga18 O108", "side_Å": 13.36, "film's_density_g/cm³": 6.51}, "charge": "+2", "metals_about_the_vacant_site_in_the_perfect_film": "In2Ga", "atoms_within_4_Å_of_the_defect_or_described_below,_by_their_numbers_in_this_cell,_xyz_in_Å": "the vacant site: 0.00 0.00 0.00; In 18: 1.88 -1.56 0.15; O 173: 2.13 0.04 -1.26; In 20: 1.71 1.89 0.02; O 73: 0.27 -2.58 -0.75; O 176: -1.63 0.22 -2.20; O 121: 2.34 0.25 1.45; O 177: 0.34 2.21 1.66; O 95: -2.76 0.50 0.91; Ga 56: -2.85 0.09 -0.89; O 134: -0.32 -0.21 3.08; In 17: -1.75 2.22 1.47; Ga 71: -1.50 -2.77 -1.26; O 151: -2.88 -1.77 -0.56; O 133: 1.07 2.80 -1.75; O 86: 1.25 -2.59 1.96; O 100: -1.50 3.13 -0.47; Ga 68: -0.21 -2.00 2.95; In 5: -0.83 2.07 -2.80; In 21: 1.44 0.97 3.23; O 152: -1.88 -2.47 2.32", "nuclei": [{"nucleus": "¹⁷O of atom 121", "is": "the most changed O within 4 Å", "neighbours_(and_how_many_O_each_metal_has)": "In at 2.12 Å (6 O), In at 2.17 Å (5 O), In at 2.26 Å (6 O), In at 2.27 Å (5 O)", "from_the_defect_Å": 2.76, "in_the_perfect_film": "In at 2.11 Å (5 O), In at 2.12 Å (6 O), In at 2.21 Å (6 O), In at 2.45 Å (6 O)", "moved_from_there_Å": 0.04, "in_the_perfect_film_in_r²SCAN": {"C_Q_MHz": 2.54, "η": 0.38}, "C_Q_MHz": {"r²SCAN": 2.48, "LAK": 2.37, "HSE06": 2.59}, "η": {"r²SCAN": 0.65, "LAK": 0.63, "HSE06": 0.67}}, {"nucleus": "⁷¹Ga of atom 56", "is": "the most changed metal within 4 Å", "neighbours": "O at 1.80, 1.85, 1.88 and 1.89 Å; nearest metal In at 2.96 Å", "from_the_defect_Å": 2.99, "in_the_perfect_film": "O at 1.81, 1.81, 1.87 and 1.88 Å; nearest metal In at 2.98 Å", "moved_from_there_Å": 1.22, "in_the_perfect_film_in_r²SCAN": {"C_Q_MHz": 18.3, "η": 0.24}, "C_Q_MHz": {"r²SCAN": 29.0, "LAK": 28.8, "HSE06": 29.8}, "η": {"r²SCAN": 0.48, "LAK": 0.49, "HSE06": 0.49}}], "other_atoms_within_4_Å": {"columns": "the atom (and its neighbours), its distance from the defect in Å, C_Q in MHz in the perfect film in r²SCAN, the same here in r²SCAN, LAK and HSE06, and η here in r²SCAN", "rows": ["In 18 (5 O, was 6 O) 2.45 -150 238 233 251 0.65", "O 173 (In4) 2.47 2.40 -2.21 -2.01 -2.36 0.60", "In 20 (6 O) 2.55 -222 234 231 247 0.62", "O 73 (In2Ga) 2.70 4.51 5.72 5.32 6.01 0.27", "O 176 (InGa2) 2.74 4.77 5.07 4.76 5.23 0.36", "O 177 (In4) 2.78 -2.60 -3.05 -2.90 -3.15 0.52", "O 95 (In2Ga, was In3Ga) 2.95 3.28 4.03 3.70 4.23 0.30", "O 134 (In2Ga) 3.11 4.57 4.09 3.71 4.31 0.63", "In 17 (5 O) 3.19 257 233 230 245 0.49", "Ga 71 (4 O) 3.39 15.2 -15.2 -15.2 -16.0 0.72", "O 151 (InGa2) 3.42 5.27 5.25 4.89 5.43 0.93", "O 133 (In4) 3.47 3.52 3.64 3.53 3.76 0.10", "O 86 (In2Ga) 3.48 5.65 5.79 5.35 6.05 0.23", "O 100 (In3, was In4) 3.50 2.58 2.78 2.54 3.00 0.38", "Ga 68 (4 O) 3.57 15.5 14.2 14.1 14.9 0.31", "In 5 (5 O, was 6 O) 3.58 229 221 218 231 0.32", "In 21 (6 O) 3.67 -195 -209 -209 -221 0.93", "O 152 (In2Ga) 3.88 5.27 4.64 4.28 4.92 0.76"]}, "run_times": ["r²SCAN ground state, with core levels and field gradients, in VASP, 2 runs (179 to 180 atoms): 739 to 782 s each on 16 vCPUs (AMD EPYC, Intel Xeon).", "LAK ground state, with core levels and field gradients, in VASP (179 atoms): 894 s on 16 vCPUs (Intel Xeon).", "HSE06 ground state, with core levels and field gradients, in VASP (179 atoms): 3,060 s on 16 vCPUs (Intel Xeon)."]}